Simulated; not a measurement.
{"formula": "Ni2PuO6", "space_group": "Pnnm", "property": "band gap", "method": {"name": "HSE06, without phonons or spin–orbit coupling", "program": "dft"}, "notes": ["HSE06 exaggerates a metal's splitting of the spins, and can make a half-metal of one that really has no such gap, or no moments.", "The calculation keeps the crystal's symmetry, so it could miss a gap that needs orbitals or charges to order, or atoms to pair.", "The remaining notes are on the crystal's structure and ground state.", "A partly filled 5f shell has several states in r²SCAN, and a calculation can end in one that is up to 0.1 eV per atom above the lowest, with another gap and another ranking of the magnetic orders.", "r²SCAN puts the filled 5f levels of plutonium too high and the empty ones too low, which can close a gap, and then makes its magnetic order unreliable.", "r²SCAN+U can choose the wrong magnetic order, or give one to a crystal that really has none."], "caution": "Some of these results are doubtful; see the notes after them.", "structure": {"cell": {"a": 4.537, "b": 5.104, "c": 8.768}, "sites": [["Ni", "4e", 0, 0, 0.1828], ["Pu", "2c", 0, 0.5, 0], ["O", "4g", 0.2143, 0.1718, 0], ["O", "8h", 0.2413, 0.6734, 0.168]], "relaxed_in": "r²SCAN+U (U = 2.4 eV on Ni)", "starting_structure": "a calculated one from the Alexandria database"}, "values": {"band_gap_eV": 0.0, "gap_of_one_spin_eV": 3.46, "sizes_of_the_largest_moments_within_atomic_spheres_μB": {"Pu": 1.54, "Ni": 1.42, "O": 0.16}}, "ground_state": {"method": "r²SCAN+U", "program": "dft", "energy_above_hull_meV_per_atom": 127, "band_gap_eV": 0.0, "band_gap_with_spin_orbit_eV": 0.0, "magnetic_order": "ferromagnetic"}, "notes_on_the_results": {"notes": ["It is a half-metal in HSE06: the minority spin has a gap of 3.46 eV, with the Fermi level about 1.0 eV above the gap's lower edge.", "In r²SCAN+U it is a half-metal too.", "The remaining notes are on the crystal's structure and ground state.", "The ground state's moments on plutonium are the spins alone, without the orbital moments that spin–orbit coupling brings. The real moments on plutonium, and their order, may be quite different, or they may vanish.", "The crystal comes out as a metal with its U, which suits insulators: a U favours moments, and an order of charges or orbitals that would open a gap can be missed."], "on_the_method": {"known_error": "In our tests HSE06 and r²SCAN disagreed on which magnets are half-metals, as on Co₂MnSi and Co₂FeSi, and we have no test of one spin's gap against measurement."}}, "run_times": {"this_property": ["HSE06 single point with band energies, 4 runs (18 atoms, 72 k-points, bands at 12 k-points, spin-polarised): 5.7 to 34 min each on 16 vCPUs, summing to 76 min.", "PBEsol+U single point, 5 runs (18 atoms, 18 k-points, spin-polarised): 23 to 42 s each on 4 vCPUs (Intel Xeon), summing to 2.5 min.", "PBEsol+U search for the lowest filling of the orbitals (18 atoms, 18 k-points, spin-polarised, light settings): 74 s on 4 vCPUs (Intel Xeon).", "Together these used 20 vCPU-hours."]}}